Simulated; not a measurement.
{"subject": "Diffusion of C along the coincidence interface of Ir(111) with β-Si3N4(0001)", "series": ["Solutes and the host's own atoms diffusing along the coincidence interface of Ir(111) with β-Si3N4(0001), in which the moving element changes", "Diffusion of C along interfaces of Ir (fcc), in which the liner or cap changes"], "method": "Plane-wave PAW r²SCAN, at a cutoff of 570 eV, with no spin–orbit coupling, zero-point energy, tunnelling or entropy. The periodic cell has 293 sites and one defect, 13.6 Å from its images. Its size is fixed, as are the atoms at its second interface, 10.9 Å away through the Ir and 12.0 Å on the other side. The perfect crystal's cell has 108 sites, and meshes that are about as dense. A learned potential proposed the defect's forms and the hops between them, some of several atoms at once, from 4.4 Å into the Ir, where heights are negative, to 1.0 Å beyond the interface. The guest wasn't tried on the sites of the Si3N4 or inside that, where it may lie lower. An optimiser of ours then relaxed on r²SCAN's forces the forms that might be lowest, and the forms and saddles of the lowest routes, aiming at 0.03 eV/Å, on 2 k-points and with a Gaussian smearing of 0.25 eV. Those runs had no spin. For some lesser hop it found only a path that stays under the route's top, and no saddle. Hops in which atoms pass from site to site in a ring round the cell were left out. Each relaxed hop was traced from end to end, in steps that move no atom by more than about 1 Å, so a short one may have no points but its ends and its top. No frequencies were calculated. Each energy is a single point on 16 k-points, with a search for lower electronic states, extrapolated from a smearing of 0.15 eV. There the program solves a few k-points and interpolates to the rest, and the search's trials take a coarser mesh. The other methods are such single points on r²SCAN's deciding structures, on 16 k-points, scaled to their own volume of Ir: PBEsol (480 eV, lengths × 0.9959) and RPBE (480 eV, lengths × 1.011). Lengths, charges and moments are r²SCAN's. A route is a chain of hops that carries C on without end, at least partly along the named direction, and its migration barrier is its highest point over that defect's lowest form. Each activation energy counts from the lowest state in its own cell, so where the interface binds the mover it can have a higher one than the crystal and still carry more. An activation energy adds the cost of forming that defect from the lowest state of C in the same cell, with the host's atoms taken from or given to the perfect crystal. C was made to travel only as an interstitial.", "known_errors": "In random cases without a gap, a second search, twice as hard and on another potential, changed the easiest direction's value by 0.03 eV on average (2% of the mean value), and by over 0.1 eV in 4 of 32, and the other direction's by 0.02 eV on average (1% of the mean value), and by over 0.1 eV in 3 of 32. In tests, mostly of metals' grain boundaries, a new search in a cell of about twice the area changed the easiest direction's value by 0.15 eV on average (8% of the mean value), and by over 0.1 eV in 7 of 12, and the other direction's by 0.13 eV on average (6% of the mean value), and by over 0.1 eV in 3 of 11. One ordered boundary or interface at 0 K isn't a real one, which is more disordered and has many routes.", "lab_check": "This sort missed its lab check, of activation energies along wires' interfaces. Differences between liners or caps were off by 0.39 eV, or 128% of their measured size. Real liners and caps are often amorphous, and ours are crystals.", "clean_interface": {"method": "r²SCAN", "surface_cells_of_wire_and_partner": [25, 3], "angle_between_their_shortest_lattice_vectors_deg": 30.0, "wire_strain_percent": 0, "partner_principal_strains_percent": [3.2, 3.2], "wire_thickness_A": 10.9, "partner_thickness_A": 12.0, "wire_atoms_in_a_full_layer": 25, "wire_atoms_added_at_the_interface": 0, "wires_outer_layers": [{"atoms": 25, "spacing_from_the_partners_first_layer_A": 2.03}], "pairs_across_the_interface": {"Ir-N": {"shortest_A": 2.04, "within_2.54_A": {"pairs_per_nm2": 9.4, "mean_A": 2.15}}, "Ir-Si": {"shortest_A": 2.26, "within_3.02_A": {"pairs_per_nm2": 13.7, "mean_A": 2.55}}}, "work_of_parting_one_layer_within_the_wire_J_m2": 4.24, "found_by": "learned potentials' searches over translations and the number of the wire's atoms, with the lowest forms relaxed in r²SCAN. The orientation and termination were chosen, and the interface was kept sharp."}, "doubts": ["Some of these results are doubtful; see the notes after them."], "in_the_perfect_crystal": [{"defect": "C on a site", "searched": {"PET-MAD": {"starts": 5, "forms": 1}, "r²SCAN": {"forms": 1}}, "forms": [{"form": "A", "C": {"neighbours_A": {"Ir": [1.99, 1.99, 1.99, 1.99, 2.05]}, "next_atom_beyond_those_A": 3.32, "Voronoi_volume_A3": 11.3, "from_the_nearest_Ir_site_A": 1.87, "Bader_charge_e": -0.59}, "over_the_lowest_form_eV": {"r²SCAN": 0.0}}], "lowest_form_over_the_lowest_state_of_C_here_eV": {"r²SCAN": 0.56, "PBEsol": 0.84, "RPBE": 0.58}}, {"defect": "C as an interstitial", "searched": {"PET-MAD": {"starts": 23, "forms": 2, "paths": 8}, "r²SCAN": {"forms": 2, "paths": 1}}, "forms": [{"form": "A", "C": {"neighbours_A": {"Ir": [2.03, 2.03, 2.03, 2.03, 2.03, 2.03]}, "next_atom_beyond_those_A": 3.37, "Voronoi_volume_A3": 8.4, "Bader_charge_e": -0.67}, "over_the_lowest_form_eV": {"r²SCAN": 0.0}}, {"form": "B", "C": {"neighbours_A": {"Ir": [1.9, 1.9, 1.9, 1.9]}, "next_atom_beyond_those_A": 3.2, "Voronoi_volume_A3": 10.2, "Bader_charge_e": -0.52}, "over_the_lowest_form_eV": {"r²SCAN": 0.63}}], "lowest_form_over_the_lowest_state_of_C_here_eV": {"r²SCAN": 0.0, "PBEsol": 0.0, "RPBE": 0.0}, "main_hops": [{"hop": 1, "between_forms": ["A", "B"], "atoms_that_move_A": [["C", 1.66]], "C_at_the_top": {"neighbours_A": {"Ir": [1.85, 1.85, 1.85]}, "next_atom_beyond_those_A": 2.44, "Voronoi_volume_A3": 9.5, "Bader_charge_e": -0.49}, "top_over_its_two_ends_eV": {"r²SCAN": [1.55, 0.92]}, "top_over_the_lowest_form_eV": {"r²SCAN": 1.55}}], "lowest_route_in_any_direction": {"hops_in_a_repeat": 2, "repeat_A": 2.72, "highest_hop": 1, "migration_barrier_eV": {"r²SCAN": 1.55, "PBEsol": 1.73, "RPBE": 1.49}}}], "at_the_interface": [{"defect": "C on a site", "searched": {"PET-MAD": {"starts": 66, "forms": 51}, "r²SCAN": {"forms": 3}}, "forms": [{"form": "A", "C": {"height_A": -0.01, "neighbours_A": {"N": [1.33]}, "next_atom_beyond_those_A": 1.91, "Voronoi_volume_A3": 12.1, "from_the_nearest_Ir_site_A": 1.61, "Bader_charge_e": 0.28}, "over_the_lowest_form_eV": {"r²SCAN": 0.0}}, {"form": "B", "C": {"height_A": 0.03, "neighbours_A": {"N": [1.34]}, "next_atom_beyond_those_A": 1.9, "Voronoi_volume_A3": 12.4, "from_the_nearest_Ir_site_A": 1.55, "Bader_charge_e": 0.31}, "over_the_lowest_form_eV": {"r²SCAN": 0.01}}]}, {"defect": "C as an interstitial", "searched": {"PET-MAD": {"starts": 224, "forms": 146, "paths": 523}, "r²SCAN": {"forms": 51, "paths": 29, "further_tops_looked_at": 34}}, "forms": [{"form": "A", "C": {"height_A": 0.13, "neighbours_A": {"N": [1.26]}, "next_atom_beyond_those_A": 1.95, "Voronoi_volume_A3": 10.8, "Bader_charge_e": 0.45}, "atoms_between_sites": ["C", "Si"], "host_atoms_well_off_their_sites": 1, "over_the_lowest_form_eV": {"r²SCAN": 0.0}}, {"form": "B", "C": {"height_A": 0.14, "neighbours_A": {"N": [1.26]}, "next_atom_beyond_those_A": 1.96, "Voronoi_volume_A3": 11.1, "Bader_charge_e": 0.47}, "atoms_between_sites": ["C", "N", "Si"], "host_atoms_well_off_their_sites": 2, "over_the_lowest_form_eV": {"r²SCAN": 0.74}}, {"form": "C", "C": {"height_A": 0.32, "neighbours_A": {"N": [1.28]}, "next_atom_beyond_those_A": 1.92, "Voronoi_volume_A3": 12.1, "Bader_charge_e": 0.41}, "atoms_between_sites": ["C", "Si"], "host_atoms_well_off_their_sites": 1, "over_the_lowest_form_eV": {"r²SCAN": 0.99}}, {"form": "D", "C": {"height_A": 0.08, "neighbours_A": {"N": [1.36]}, "next_atom_beyond_those_A": 1.89, "Voronoi_volume_A3": 9.3, "Bader_charge_e": 0.1}, "atoms_between_sites": ["C", "Si"], "host_atoms_well_off_their_sites": 1, "over_the_lowest_form_eV": {"r²SCAN": 1.37}}, {"form": "E", "C": {"height_A": -0.17, "neighbours_A": {"Si": [1.82], "Ir": [1.91, 1.93, 2.03]}, "next_atom_beyond_those_A": 2.76, "Voronoi_volume_A3": 10.5, "Bader_charge_e": -1.14}, "atoms_between_sites": ["C", "Si"], "host_atoms_well_off_their_sites": 1, "over_the_lowest_form_eV": {"r²SCAN": 1.77}}, {"form": "F", "C": {"height_A": -0.09, "neighbours_A": {"Si": [1.86], "Ir": [1.95, 1.95, 2.0]}, "next_atom_beyond_those_A": 2.6, "Voronoi_volume_A3": 10.4, "Bader_charge_e": -1.04}, "over_the_lowest_form_eV": {"r²SCAN": 2.32}}, {"form": "G", "C": {"height_A": 0.03, "neighbours_A": {"Ir": [1.9, 1.97, 2.01], "Si": [1.91]}, "next_atom_beyond_those_A": 2.45, "Voronoi_volume_A3": 11.6, "Bader_charge_e": -0.93}, "over_the_lowest_form_eV": {"r²SCAN": 2.56}}, {"form": "H", "C": {"height_A": 0.2, "neighbours_A": {"N": [1.46]}, "next_atom_beyond_those_A": 1.93, "Voronoi_volume_A3": 9.1, "Bader_charge_e": -0.16}, "over_the_lowest_form_eV": {"r²SCAN": 2.65}}], "lowest_form_over_the_lowest_state_of_C_here_eV": {"r²SCAN": 0.0, "PBEsol": 0.0, "RPBE": 0.0}, "main_hops": [{"hop": 1, "between_forms": ["B", "C"], "atoms_that_move_A": [["C", 1.83], ["N", 1.04]], "C_at_the_top": {"height_A": 0.62, "neighbours_A": {"N": [1.22]}, "next_atom_beyond_those_A": 1.88, "Voronoi_volume_A3": 10.2, "Bader_charge_e": 0.89}, "top_over_its_two_ends_eV": {"r²SCAN": [2.08, 1.83]}, "top_over_the_lowest_form_eV": {"r²SCAN": 2.82}}, {"hop": 2, "between_forms": ["F", "G"], "atoms_that_move_A": [["C", 1.39]], "C_at_the_top": {"height_A": -0.13, "neighbours_A": {"Si": [1.83], "Ir": [1.89, 1.9]}, "next_atom_beyond_those_A": 2.31, "Voronoi_volume_A3": 10.8, "Bader_charge_e": -1.07}, "top_over_its_two_ends_eV": {"r²SCAN": [0.62, 0.38]}, "top_over_the_lowest_form_eV": {"r²SCAN": 2.95}}, {"hop": 3, "between_forms": ["E", "D"], "atoms_that_move_A": [["C", 1.79]], "C_at_the_top": {"height_A": 0.23, "neighbours_A": {"Si": [1.86], "Ir": [1.86, 2.08], "N": [2.02]}, "next_atom_beyond_those_A": 2.55, "Voronoi_volume_A3": 10.0, "Bader_charge_e": -0.89}, "top_over_its_two_ends_eV": {"r²SCAN": [1.21, 1.61]}, "top_over_the_lowest_form_eV": {"r²SCAN": 2.98}}, {"hop": 4, "between_forms": ["F", "H"], "atoms_that_move_A": [["C", 0.72]], "C_at_the_top": {"height_A": 0.06, "neighbours_A": {"N": [1.9], "Ir": [1.94, 1.97, 2.02], "Si": [2.11]}, "next_atom_beyond_those_A": 2.7, "Voronoi_volume_A3": 9.7, "Bader_charge_e": -0.62}, "top_over_its_two_ends_eV": {"r²SCAN": [0.69, 0.36]}, "top_over_the_lowest_form_eV": {"r²SCAN": 3.01}}], "lowest_route_along_[-101]": {"hops_in_a_repeat": 22, "repeat_A": {"[-101]": 6.8, "[1-21]": 11.77}, "highest_hop": 4, "migration_barrier_eV": {"r²SCAN": 3.01, "PBEsol": 2.94, "RPBE": 2.91}}, "lowest_route_along_[1-21]": {"hops_in_a_repeat": 22, "repeat_A": {"[-101]": 6.8, "[1-21]": 11.77}, "highest_hop": 4, "migration_barrier_eV": {"r²SCAN": 3.01, "PBEsol": 2.94, "RPBE": 2.91}}}], "result": {"in the perfect crystal": {"carried_in_r²SCAN_by": "C as an interstitial", "activation_energy_eV": {"r²SCAN": 1.55, "PBEsol": 1.73, "RPBE": 1.49}}, "along [-101]": {"carried_in_r²SCAN_by": "C as an interstitial", "activation_energy_eV": {"r²SCAN": 3.01, "PBEsol": 2.94, "RPBE": 2.91}}, "along [1-21]": {"carried_in_r²SCAN_by": "C as an interstitial", "activation_energy_eV": {"r²SCAN": 3.01, "PBEsol": 2.94, "RPBE": 2.91}}, "segregation_energy_eV_negative_if_bound": {"r²SCAN": -3.09, "PBEsol": -2.94, "RPBE": -2.86}, "easiest_top_over_the_lowest_state_in_the_perfect_crystal_eV": {"r²SCAN": -0.08, "PBEsol": 0.0, "RPBE": 0.05}, "easiest_direction_less_the_perfect_crystal_eV": {"r²SCAN": 1.46, "PBEsol": 1.21, "RPBE": 1.42}, "agreement": "The methods agree on the sign. In r²SCAN, PBEsol and RPBE the activation energy is higher along the interface. They span 0.25 eV, or 17% of the largest.", "with_the_segregation_energy_counted": {"about": "That difference plus the segregation energy is the change in the activation energy of the flux of C, while it's dilute and in equilibrium with the perfect crystal. A strongly bound one soon fills its sites, and then gains less.", "easiest_direction_less_the_perfect_crystal_eV": {"r²SCAN": -1.63, "PBEsol": -1.73, "RPBE": -1.44}, "agreement": "The methods agree on the sign. In r²SCAN, PBEsol and RPBE that flux has a lower activation energy along the interface. They span 0.29 eV, or 17% of the largest."}, "log10_rates": {"about": "The common logarithm of (kT/h) exp(−E/kT), per second, with that activation energy as E. The prefactor is assumed, and entropies and correlation are left out, so it may be off by a few powers of ten.", "at_100_C": {"easiest direction": {"r²SCAN": -27.8, "PBEsol": -26.8, "RPBE": -26.4, "spread": 1.4}, "perfect crystal": {"r²SCAN": -8.0, "PBEsol": -10.5, "RPBE": -7.2, "spread": 3.3}}, "at_400_C": {"easiest direction": {"r²SCAN": -9.4, "PBEsol": -8.9, "RPBE": -8.6, "spread": 0.8}, "perfect crystal": {"r²SCAN": 1.5, "PBEsol": 0.2, "RPBE": 2.0, "spread": 1.8}}}}, "structures": {"of": "C as an interstitial, at the interface, relaxed in r²SCAN", "cell_A": [[13.5935, 0.0, 0.0], [-6.7967, 11.7723, 0.0], [-0.6622, -0.2067, 22.9038]], "interface_at_z_A": 11.45, "symbols": "Ir Ir Ir Ir Ir Ir Ir Ir Ir Ir Ir Ir Ir Ir Ir Ir Ir Ir Ir Ir Ir Ir Ir Ir Ir Si Si Si N N N N Si Si Si N N N N Si Si Si N N N N Si Si Si N N N N Si Si Si N N N N Si Si Si N N N N Ir Ir Ir Ir Ir Ir Ir Ir Ir Ir Ir Ir Ir Ir Ir Ir Ir Ir Ir Ir Ir Ir Ir Ir Ir Ir Ir Ir Ir Ir Ir Ir Ir Ir Ir Ir Ir Ir Ir Ir Ir Ir Ir Ir Ir Ir Ir Ir Ir Ir Ir Ir Ir Ir Ir Ir Ir Ir Ir Ir Ir Ir Ir Ir Ir Ir Ir Ir Ir Ir Ir Ir Ir Ir Ir Ir Ir Ir Ir Ir Ir Ir Ir Ir Ir Ir Ir Ir Ir Ir Ir Ir Ir Ir Ir Ir Ir Ir Ir Ir Si Si Si N N N N Si Si Si N N N N Si Si Si N N N N Si Si Si N N N N Si Si Si N N N N Si Si Si N N N N Si Si Si N N N N Si Si Si N N N N Si Si Si N N N N Si Si Si N N N N Si Si Si N N N N Si Si Si N N N N Si Si Si N N N N Si Si Si N N N N Si Si Si N N N N Si Si Si N N N N Si Si Si N N N N Si Si Si N N N N C", "lowest_form_A": [[-5.7, 11.15, 1.58], [-0.18, 1.79, 1.44], [-1.62, 4.13, 1.64], [-2.97, 6.34, 1.38], [-4.31, 8.73, 1.58], [-3.0, 11.2, 1.44], [2.47, 1.74, 1.69], [0.95, 4.2, 1.37], [-0.32, 6.56, 1.46], [-1.6, 8.89, 1.68], [-0.25, 11.19, 1.43], [5.17, 1.8, 1.44], [3.69, 4.16, 1.59], [2.48, 6.6, 1.52], [1.13, 8.88, 1.57], [2.54, 11.29, 1.57], [7.84, 1.79, 1.68], [6.49, 4.16, 1.58], [5.15, 6.51, 1.66], [3.84, 8.86, 1.64], [5.26, 11.12, 1.53], [10.74, 1.87, 1.39], [9.22, 4.05, 1.47], [7.77, 6.46, 1.53], [6.52, 8.82, 1.66], [5.61, 6.45, 21.14], [5.18, 9.52, 21.12], [2.74, 7.61, 21.11], [4.51, 7.86, 21.19], [11.26, 1.14, 21.0], [6.98, 1.46, 20.96], [1.95, 9.21, 21.02], [-1.27, 10.36, 20.98], [5.24, 1.58, 21.0], [2.8, -0.15, 21.0], [4.52, 0.0, 20.96], [4.64, 4.96, 21.06], [0.15, 5.29, 21.01], [2.03, 1.41, 20.97], [-1.24, 2.53, 21.11], [-1.59, 5.54, 21.11], [9.57, 3.73, 21.11], [-2.28, 3.93, 21.22], [-2.25, 8.92, 20.96], [6.96, 9.41, 21.05], [8.92, 5.37, 21.01], [7.89, 1.44, 22.43], [1.34, 10.04, 22.41], [10.64, 0.28, 22.38], [8.87, -0.08, 22.37], [2.16, 6.59, 22.36], [6.79, 6.45, 22.38], [4.59, 10.53, 22.36], [1.22, 5.18, 22.38], [1.6, 2.21, 22.44], [4.23, 4.0, 22.45], [2.43, 3.82, 22.38], [-4.42, 10.78, 22.41], [-0.33, 10.41, 22.4], [4.72, 2.36, 22.41], [-5.6, 9.54, 22.44], [8.48, 6.34, 22.39], [-2.73, 8.15, 22.43], [-4.55, 8.06, 22.38], [9.01, 2.8, 22.5], [-0.15, 2.51, 22.5], [-2.12, 6.49, 22.5], [-4.33, 10.39, 3.75], [1.08, 0.99, 3.81], [-0.26, 3.34, 3.79], [-1.62, 5.7, 3.79], [-2.97, 8.03, 3.81], [-1.62, 10.46, 3.75], [3.86, 0.97, 3.74], [2.43, 3.34, 3.83], [1.07, 5.69, 3.63], [-0.25, 8.05, 3.78], [1.1, 10.44, 3.73], [6.5, 0.97, 3.75], [5.14, 3.34, 3.75], [3.77, 5.71, 3.78], [2.43, 8.08, 3.77], [3.84, 10.45, 3.77], [9.27, 1.03, 3.81], [7.9, 3.37, 3.78], [6.53, 5.68, 3.79], [5.17, 8.06, 3.82], [6.55, 10.42, 3.79], [11.98, 1.02, 3.64], [10.62, 3.36, 3.79], [9.27, 5.69, 3.65], [7.9, 8.03, 3.77], [-2.99, 9.62, 5.97], [2.44, 0.21, 5.99], [1.08, 2.55, 6.0], [-0.24, 4.9, 5.96], [-1.61, 7.26, 5.96], [-0.26, 9.64, 5.96], [5.16, 0.21, 6.0], [3.81, 2.56, 5.98], [2.45, 4.93, 5.96], [1.12, 7.27, 5.98], [2.46, 9.64, 5.96], [7.89, 0.22, 5.95], [6.54, 2.57, 5.97], [5.15, 4.9, 5.97], [3.79, 7.28, 6.0], [5.18, 9.63, 6.02], [10.63, 0.2, 5.98], [9.26, 2.59, 5.99], [7.89, 4.94, 5.98], [6.52, 7.26, 6.01], [-5.7, 9.63, 5.97], [-0.28, 0.2, 6.01], [-1.63, 2.54, 5.97], [-2.99, 4.93, 5.98], [-4.37, 7.27, 5.95], [-1.61, 8.83, 8.11], [-2.96, 11.17, 8.16], [2.46, 1.76, 8.22], [1.09, 4.14, 8.19], [-0.26, 6.48, 8.14], [1.09, 8.84, 8.14], [-0.22, 11.2, 8.18], [5.19, 1.78, 8.17], [3.8, 4.14, 8.18], [2.41, 6.49, 8.35], [3.78, 8.83, 8.19], [2.47, 11.2, 8.15], [7.91, 1.79, 8.16], [6.53, 4.13, 8.18], [5.14, 6.46, 8.18], [6.5, 8.84, 8.22], [5.16, 11.16, 8.32], [10.64, 1.79, 8.21], [9.25, 4.15, 8.2], [7.88, 6.51, 8.25], [-4.37, 8.84, 8.19], [-5.72, 11.21, 8.22], [-0.28, 1.76, 8.25], [-1.61, 4.14, 8.14], [-3.06, 6.51, 8.18], [-0.26, 8.0, 10.36], [-1.51, 10.43, 10.36], [3.88, 0.94, 10.34], [2.44, 3.33, 10.33], [0.96, 5.62, 10.57], [2.32, 8.0, 10.66], [1.19, 10.4, 10.36], [6.69, 1.01, 10.4], [5.21, 3.31, 10.43], [3.79, 5.56, 10.48], [5.06, 7.99, 10.33], [3.8, 10.35, 10.67], [9.28, 1.01, 10.32], [7.93, 3.35, 10.41], [6.52, 5.69, 10.38], [7.82, 8.11, 10.47], [6.57, 10.42, 10.5], [11.89, 0.94, 10.47], [10.67, 3.41, 10.41], [9.19, 5.78, 10.5], [-3.08, 8.09, 10.36], [-4.34, 10.45, 10.36], [1.15, 1.05, 10.49], [-0.24, 3.26, 10.42], [-1.69, 5.78, 10.24], [5.78, 6.32, 12.47], [5.26, 9.53, 12.44], [3.22, 6.92, 12.51], [4.78, 7.83, 12.47], [11.59, 1.08, 12.5], [6.7, 1.18, 12.61], [2.19, 9.65, 11.98], [-0.91, 11.36, 12.44], [5.15, 2.09, 12.41], [-4.16, 11.59, 12.44], [4.3, 0.47, 12.47], [4.24, 5.43, 12.66], [0.14, 5.4, 12.53], [1.66, 1.23, 12.5], [-1.18, 2.57, 12.5], [-1.58, 5.48, 12.5], [9.34, 3.75, 12.43], [-2.42, 3.84, 12.51], [-2.4, 8.66, 12.49], [7.02, 9.32, 12.37], [8.98, 5.41, 12.53], [7.98, 1.4, 13.84], [1.6, 10.21, 13.66], [10.88, 0.22, 13.78], [9.09, 0.05, 13.69], [2.23, 6.75, 13.91], [6.62, 6.32, 13.96], [4.76, 10.36, 13.88], [1.15, 5.34, 13.88], [1.46, 2.3, 13.82], [3.9, 4.25, 13.93], [2.2, 3.92, 13.78], [-4.51, 10.69, 13.89], [-0.19, 10.42, 13.75], [4.78, 2.76, 13.94], [-5.56, 9.3, 13.81], [8.37, 6.24, 13.88], [-2.84, 7.92, 13.93], [-4.58, 7.86, 13.85], [8.91, 2.88, 13.87], [-0.24, 2.62, 13.96], [-2.1, 6.35, 13.93], [5.56, 6.43, 15.35], [5.26, 9.48, 15.3], [2.74, 7.69, 15.28], [4.52, 7.87, 15.26], [11.32, 1.04, 15.28], [7.0, 1.45, 15.29], [2.01, 9.31, 15.15], [-1.22, 10.34, 15.2], [5.25, 1.7, 15.28], [-4.04, 11.61, 15.28], [4.54, 0.04, 15.18], [4.46, 5.06, 15.38], [0.18, 5.38, 15.34], [2.01, 1.45, 15.27], [-1.26, 2.5, 15.34], [-1.58, 5.52, 15.35], [9.51, 3.74, 15.31], [-2.32, 3.91, 15.31], [-2.25, 8.88, 15.27], [7.02, 9.31, 15.27], [8.83, 5.36, 15.33], [8.0, 1.44, 16.72], [1.53, 10.16, 16.64], [10.81, 0.19, 16.7], [9.05, 0.0, 16.67], [2.22, 6.85, 16.73], [6.56, 6.42, 16.77], [4.75, 10.35, 16.73], [1.2, 5.39, 16.74], [1.52, 2.32, 16.71], [4.0, 4.14, 16.77], [2.24, 3.95, 16.74], [-4.55, 10.75, 16.71], [-0.24, 10.31, 16.66], [4.76, 2.53, 16.74], [-5.58, 9.3, 16.71], [8.33, 6.24, 16.75], [-2.77, 8.04, 16.73], [-4.54, 7.86, 16.73], [9.02, 2.88, 16.75], [-0.25, 2.48, 16.76], [-2.06, 6.41, 16.77], [5.56, 6.44, 18.22], [5.23, 9.48, 18.18], [2.75, 7.68, 18.18], [4.51, 7.86, 18.2], [11.32, 1.04, 18.15], [7.01, 1.46, 18.15], [2.01, 9.3, 18.11], [-1.23, 10.35, 18.11], [5.24, 1.64, 18.15], [-4.04, 11.6, 18.14], [4.52, 0.01, 18.11], [4.53, 4.99, 18.21], [0.21, 5.4, 18.18], [2.01, 1.45, 18.15], [-1.24, 2.49, 18.2], [-1.56, 5.55, 18.21], [9.54, 3.75, 18.19], [-2.28, 3.93, 18.22], [-2.26, 8.9, 18.15], [7.01, 9.32, 18.16], [8.8, 5.36, 18.18], [8.02, 1.45, 19.58], [1.52, 10.14, 19.57], [10.82, 0.2, 19.59], [9.05, 0.0, 19.61], [2.25, 6.81, 19.61], [6.56, 6.44, 19.64], [4.73, 10.35, 19.61], [1.2, 5.38, 19.6], [1.52, 2.32, 19.58], [4.04, 4.12, 19.63], [2.26, 3.94, 19.65], [-4.55, 10.74, 19.58], [-0.24, 10.33, 19.55], [4.75, 2.5, 19.59], [-5.6, 9.32, 19.61], [8.32, 6.23, 19.61], [-2.78, 8.04, 19.58], [-4.56, 7.86, 19.64], [9.04, 2.9, 19.64], [-0.25, 2.48, 19.64], [-2.05, 6.42, 19.64], [-1.53, 8.83, 11.58]], "top_of_the_easiest_route_A": [[-5.7, 11.15, 1.58], [-0.18, 1.79, 1.44], [-1.62, 4.13, 1.64], [-2.97, 6.34, 1.38], [-4.31, 8.73, 1.58], [-3.0, 11.2, 1.44], [2.47, 1.74, 1.69], [0.95, 4.2, 1.37], [-0.32, 6.56, 1.46], [-1.6, 8.89, 1.68], [-0.25, 11.19, 1.43], [5.17, 1.8, 1.44], [3.69, 4.16, 1.59], [2.48, 6.6, 1.52], [1.13, 8.88, 1.57], [2.54, 11.29, 1.57], [7.84, 1.79, 1.68], [6.49, 4.16, 1.58], [5.15, 6.51, 1.66], [3.84, 8.86, 1.64], [5.26, 11.12, 1.53], [10.74, 1.87, 1.39], [9.22, 4.05, 1.47], [7.77, 6.46, 1.53], [6.52, 8.82, 1.66], [5.61, 6.45, 21.14], [5.18, 9.52, 21.12], [2.74, 7.61, 21.11], [4.51, 7.86, 21.19], [11.26, 1.14, 21.0], [6.98, 1.46, 20.96], [1.95, 9.21, 21.02], [-1.27, 10.36, 20.98], [5.24, 1.58, 21.0], [2.8, -0.15, 21.0], [4.52, 0.0, 20.96], [4.64, 4.96, 21.06], [0.15, 5.29, 21.01], [2.03, 1.41, 20.97], [-1.24, 2.53, 21.11], [-1.59, 5.54, 21.11], [9.57, 3.73, 21.11], [-2.28, 3.93, 21.22], [-2.25, 8.92, 20.96], [6.96, 9.41, 21.05], [8.92, 5.37, 21.01], [7.89, 1.44, 22.43], [1.34, 10.04, 22.41], [10.64, 0.28, 22.38], [8.87, -0.08, 22.37], [2.16, 6.59, 22.36], [6.79, 6.45, 22.38], [4.59, 10.53, 22.36], [1.22, 5.18, 22.38], [1.6, 2.21, 22.44], [4.23, 4.0, 22.45], [2.43, 3.82, 22.38], [-4.42, 10.78, 22.41], [-0.33, 10.41, 22.4], [4.72, 2.36, 22.41], [-5.6, 9.54, 22.44], [8.48, 6.34, 22.39], [-2.73, 8.15, 22.43], [-4.55, 8.06, 22.38], [9.01, 2.8, 22.5], [-0.15, 2.51, 22.5], [-2.12, 6.49, 22.5], [-4.33, 10.39, 3.74], [1.07, 0.99, 3.8], [-0.26, 3.34, 3.79], [-1.62, 5.69, 3.78], [-2.97, 8.03, 3.81], [-1.63, 10.46, 3.74], [3.86, 0.97, 3.74], [2.42, 3.34, 3.83], [1.07, 5.69, 3.63], [-0.26, 8.04, 3.77], [1.1, 10.44, 3.74], [6.49, 0.97, 3.74], [5.14, 3.34, 3.75], [3.77, 5.71, 3.78], [2.43, 8.07, 3.76], [3.83, 10.45, 3.76], [9.27, 1.02, 3.8], [7.9, 3.36, 3.78], [6.52, 5.68, 3.79], [5.16, 8.06, 3.82], [6.55, 10.42, 3.8], [11.98, 1.02, 3.64], [10.61, 3.36, 3.81], [9.27, 5.68, 3.64], [7.9, 8.03, 3.76], [-3.0, 9.62, 5.96], [2.43, 0.2, 5.98], [1.07, 2.55, 6.01], [-0.25, 4.91, 5.97], [-1.62, 7.25, 5.96], [-0.28, 9.62, 5.95], [5.16, 0.21, 5.99], [3.8, 2.55, 5.98], [2.44, 4.93, 5.96], [1.11, 7.27, 5.98], [2.44, 9.63, 5.97], [7.9, 0.22, 5.93], [6.54, 2.56, 5.97], [5.14, 4.9, 5.97], [3.79, 7.27, 6.01], [5.17, 9.63, 6.02], [10.62, 0.19, 5.98], [9.25, 2.57, 5.99], [7.87, 4.93, 5.99], [6.51, 7.26, 6.0], [-5.7, 9.62, 5.98], [-0.29, 0.2, 6.01], [-1.63, 2.54, 5.98], [-3.0, 4.92, 5.97], [-4.37, 7.26, 5.95], [-1.64, 8.82, 8.13], [-2.99, 11.17, 8.14], [2.46, 1.75, 8.23], [1.09, 4.14, 8.2], [-0.28, 6.48, 8.15], [1.08, 8.84, 8.14], [-0.2, 11.24, 8.15], [5.18, 1.78, 8.17], [3.78, 4.13, 8.18], [2.41, 6.48, 8.34], [3.78, 8.83, 8.19], [2.46, 11.19, 8.15], [7.9, 1.78, 8.17], [6.52, 4.12, 8.18], [5.13, 6.46, 8.18], [6.5, 8.84, 8.21], [5.16, 11.16, 8.32], [10.63, 1.78, 8.21], [9.24, 4.13, 8.19], [7.88, 6.52, 8.22], [-4.34, 8.81, 8.24], [-5.72, 11.21, 8.22], [-0.28, 1.74, 8.25], [-1.61, 4.13, 8.14], [-3.03, 6.51, 8.12], [-0.28, 8.03, 10.3], [-1.5, 10.41, 10.19], [3.91, 0.91, 10.38], [2.44, 3.33, 10.33], [0.96, 5.62, 10.58], [2.31, 7.99, 10.66], [1.14, 10.37, 10.36], [6.7, 0.97, 10.43], [5.19, 3.28, 10.41], [3.78, 5.55, 10.48], [5.06, 7.99, 10.33], [3.78, 10.35, 10.67], [9.28, 0.98, 10.32], [7.93, 3.34, 10.46], [6.49, 5.68, 10.38], [7.8, 8.11, 10.47], [6.56, 10.42, 10.5], [11.89, 0.92, 10.48], [10.68, 3.36, 10.4], [9.09, 5.7, 10.38], [-2.99, 8.27, 10.77], [-4.36, 10.45, 10.36], [1.16, 1.05, 10.49], [-0.25, 3.26, 10.4], [-1.67, 5.77, 10.27], [5.79, 6.32, 12.46], [5.24, 9.53, 12.45], [3.23, 6.91, 12.51], [4.78, 7.83, 12.48], [11.61, 1.09, 12.51], [6.81, 1.36, 12.5], [2.16, 9.66, 11.97], [-1.4, 10.47, 12.46], [5.18, 1.87, 12.41], [-4.2, 11.58, 12.45], [4.33, 0.24, 12.49], [4.26, 5.41, 12.65], [0.14, 5.47, 12.54], [1.7, 1.26, 12.5], [-1.15, 2.58, 12.49], [-1.58, 5.51, 12.6], [9.4, 3.76, 12.42], [-2.38, 3.87, 12.52], [-2.3, 9.0, 12.59], [7.01, 9.32, 12.37], [9.17, 5.51, 12.52], [7.96, 1.44, 13.77], [1.57, 10.24, 13.65], [10.88, 0.23, 13.78], [9.09, 0.08, 13.68], [2.25, 6.76, 13.91], [6.67, 6.32, 13.94], [4.76, 10.37, 13.88], [1.16, 5.36, 13.88], [1.48, 2.32, 13.82], [3.92, 4.21, 13.89], [2.2, 3.94, 13.77], [-4.57, 10.72, 13.91], [-0.22, 10.38, 13.77], [4.72, 2.66, 13.88], [-5.58, 9.32, 13.82], [8.42, 6.3, 13.89], [-2.78, 8.07, 13.91], [-4.54, 7.91, 13.85], [8.94, 2.92, 13.87], [-0.22, 2.64, 13.96], [-2.05, 6.46, 13.99], [5.58, 6.42, 15.33], [5.25, 9.49, 15.3], [2.75, 7.7, 15.27], [4.53, 7.86, 15.25], [11.33, 1.07, 15.28], [7.01, 1.47, 15.26], [2.02, 9.33, 15.15], [-1.21, 10.37, 15.26], [5.24, 1.68, 15.26], [-4.04, 11.62, 15.29], [4.53, 0.04, 15.21], [4.5, 5.02, 15.34], [0.2, 5.4, 15.35], [2.02, 1.47, 15.28], [-1.25, 2.52, 15.34], [-1.56, 5.57, 15.39], [9.54, 3.76, 15.3], [-2.3, 3.95, 15.31], [-2.24, 8.93, 15.34], [7.01, 9.3, 15.27], [8.86, 5.4, 15.32], [8.01, 1.46, 16.69], [1.55, 10.18, 16.64], [10.82, 0.2, 16.7], [9.06, 0.02, 16.67], [2.23, 6.86, 16.73], [6.57, 6.42, 16.76], [4.75, 10.35, 16.73], [1.22, 5.4, 16.75], [1.53, 2.33, 16.72], [4.02, 4.14, 16.76], [2.26, 3.96, 16.73], [-4.56, 10.76, 16.72], [-0.22, 10.34, 16.69], [4.76, 2.53, 16.72], [-5.59, 9.31, 16.72], [8.34, 6.25, 16.75], [-2.77, 8.06, 16.75], [-4.54, 7.87, 16.74], [9.04, 2.9, 16.74], [-0.24, 2.5, 16.76], [-2.05, 6.44, 16.8], [5.57, 6.44, 18.21], [5.24, 9.49, 18.18], [2.76, 7.69, 18.18], [4.52, 7.87, 18.2], [11.33, 1.05, 18.15], [7.02, 1.47, 18.14], [2.02, 9.3, 18.11], [-1.22, 10.36, 18.13], [5.24, 1.64, 18.14], [-4.04, 11.61, 18.15], [4.52, 0.02, 18.12], [4.54, 4.99, 18.19], [0.22, 5.4, 18.18], [2.02, 1.46, 18.15], [-1.24, 2.5, 18.2], [-1.55, 5.56, 18.22], [9.55, 3.75, 18.19], [-2.28, 3.94, 18.22], [-2.26, 8.91, 18.17], [7.0, 9.32, 18.16], [8.81, 5.37, 18.18], [8.01, 1.45, 19.57], [1.53, 10.15, 19.57], [10.82, 0.2, 19.58], [9.06, 0.01, 19.61], [2.26, 6.81, 19.61], [6.56, 6.44, 19.64], [4.73, 10.35, 19.62], [1.21, 5.38, 19.6], [1.52, 2.32, 19.59], [4.04, 4.12, 19.62], [2.26, 3.95, 19.65], [-4.55, 10.74, 19.58], [-0.23, 10.34, 19.56], [4.75, 2.5, 19.58], [-5.6, 9.32, 19.61], [8.32, 6.23, 19.61], [-2.78, 8.04, 19.59], [-4.56, 7.86, 19.64], [9.04, 2.9, 19.63], [-0.25, 2.48, 19.64], [-2.05, 6.42, 19.65], [10.48, 6.45, 11.51]]}, "notes_on_the_results": {"doubts": ["For C as an interstitial, at the interface: its route along [-101] passes a form with an atom on another element's site, and such routes weren't sought systematically.", "For C as an interstitial, at the interface: its route along [1-21] passes a form with an atom on another element's site, and such routes weren't sought systematically.", "For C as an interstitial, at the interface: its lowest form also has Si of the clean cell over 0.7 Å from any site, as when the guest pushes an atom aside or takes its place, or the other material flexes."]}, "run_times": ["search for forms and paths on the learned potential PET-MAD, 19 runs (108 to 294 atoms): 2 to 7,055 s each on 8 vCPUs (AMD EPYC, Intel Xeon).", "search for forms and paths on the learned potential PET-MAD, 2 runs (294 atoms): 151 to 19,142 s each on 16 vCPUs (AMD EPYC, Intel Xeon).", "r²SCAN relaxations of forms, paths and saddles in the DFT code, 106 runs (293 to 294 atoms): 209 to 15,789 s each on 16 vCPUs (AMD EPYC, AMD EPYC 9755, Intel Xeon, Intel Xeon 6975P-C, Intel Xeon Platinum 8175M, Intel Xeon Platinum 8259CL, Intel Xeon Platinum 8375C, Intel Xeon Platinum 8488C).", "r²SCAN single point, with a search for lower electronic states, in the DFT code, 2 runs (293 atoms): 2,685 to 2,753 s each on 32 vCPUs (AMD EPYC 9755).", "PBEsol stresses of the perfect crystal, for its lattice, in the DFT code (1 atoms): 5 s on 16 vCPUs (AMD EPYC).", "PBEsol single point, with a search for lower electronic states, in the DFT code, 8 runs (108 to 294 atoms): 22 to 49 s each on one H100.", "RPBE stresses of the perfect crystal, for its lattice, in the DFT code (1 atoms): 5 s on 16 vCPUs (AMD EPYC).", "RPBE single point, with a search for lower electronic states, in the DFT code, 8 runs (108 to 294 atoms): 29 to 57 s each on one H100.", "r²SCAN single point, with a search for lower electronic states, in the DFT code, 12 runs (294 atoms): 103 to 117 s each on one H100.", "r²SCAN single point, with a search for lower electronic states, in the DFT code, 2 runs (108 to 293 atoms): 49 to 99 s each on one H200.", "PBEsol single point, with a search for lower electronic states, in the DFT code, 2 runs (108 to 293 atoms): 20 to 51 s each on one H200.", "RPBE single point, with a search for lower electronic states, in the DFT code, 2 runs (108 to 293 atoms): 27 to 45 s each on one H200.", "r²SCAN relaxations of forms, paths and saddles in the DFT code, 4 runs (108 to 109 atoms): 224 to 365 s each on 8 vCPUs (AMD EPYC).", "r²SCAN single point, with a search for lower electronic states, in the DFT code, 4 runs (108 to 109 atoms): 472 to 705 s each on 16 vCPUs (AMD EPYC 9755, Intel Xeon 6975P-C)."]}